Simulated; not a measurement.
{"film": "amorphous In–Ga–Zn oxide (In:Ga:Zn = 2:1:1)", "defect": "two H in an oxygen vacancy", "method": "Plane-wave PAW DFT in VASP 6.6.1, with the potentials In_d, Ga_d_GW, Zn, O and H, at 450 eV, in a periodic amorphous cell of about 72 metal atoms, made self-consistent at the one k-point (¼, ¼, ¼). Each run begins with a rough one in PBEsol, which in a charged cell gives a BRMIX warning, as it starts from neutral atoms. Every run is a single point at a structure that r²SCAN relaxed in our DFT code, in a cell that a learned potential had quenched. A defect's structure is a minimum from a search about one site. It needn't be the lowest there, nor its charge the stable one. The cell has one defect for about 100 O, and a uniform background cancels any charge. Its O are matched to the perfect film's by the least movement, which also names any vacant site, and a distance from the defect is from the nearest of that site and its H. r²SCAN and LAK are meta-GGAs, and HSE06 is a screened hybrid. A quadrupole coupling, as NMR sees it, is C_Q = eQV_zz/h, where V_zz is the largest principal value in size of the electric field gradient at the nucleus, with the atoms at rest and no spin. η is that tensor's asymmetry, from 0 to 1, and near 1 the sign of C_Q means little. Q is 2.85783 for ²H, −25.58 for ¹⁷O, 772 for ¹¹⁵In, 107 for ⁷¹Ga and 122 for ⁶⁷Zn, in mb (Pyykkö, Mol. Phys. 116, 1328, 2018), the last good to 8%. The cores are frozen, so their polarisation is left out. The atoms described are any H, any hydroxyl's O, the nearest metal to any H on metal and, where electrons are trapped, the nearby metal or pair of metals whose spheres gain most s electrons in r²SCAN. Beside an H, those must also match the metals that hold the electrons in our DFT code. If that leaves no O or no metal, the most changed one is added, which is that within 4 Å whose 1s level the defect moves most, up or down. In, Ga and Zn count as bonded to O within 2.65, 2.35 and 2.5 Å, and to H within 2.45, 2.2 and 2.25, and H to O within 1.3.", "film's_making": "The film is modelled by 8 cubic, periodic and stoichiometric cells of 171 atoms, with no surface and no hydrogen of their own. A learned potential cooled each from a melt, at 10 K/ps from 1,900 to 700 K, at no pressure. r²SCAN relaxed the cells to zero pressure, though a cube keeps a shear stress of about 1 GPa, and aged them: it put a vacancy (neutral, and +2) or a proton at each O, or a hydride beside each metal atom, relaxed, undid that and relaxed again, and kept any form that was over 0.04 eV lower with no O–O or metal–metal bond. A wider search can still find lower ones. A sputtered or ALD film isn't made so, and its structure may differ.", "known_errors": "Against PySCF's r²SCAN with all electrons in 11 small molecules, the gradients at In, Ga and Zn were on average 10 to 12% too small with the usual potentials, and 2 to 4% with semicore ones, which free the next s and p shells. With either they were about 4% too small at O, and 3% too large at H. In four cells of amorphous InGaZnO₄, semicore potentials raised In's by 10%, Ga's by 9% and Zn's by 4%. No value here is corrected for that. In five defects' cells with the usual potentials, a cutoff of 600 eV or four k-points moved an element's in r²SCAN by under 1% on average. No larger cell was tried, and no second code has repeated a film.", "lab_check": "Against seven measured couplings of Zn, Ga and O in crystalline oxides and hydroxides, r²SCAN's median miss was 20%, which misses our bar of 15%, LAK's 20% and HSE06's 18%. r²SCAN's were 20 to 26% too small at three Ga, 43% at the one Zn, and up to 17% too large at three O. With semicore potentials, which we tried afterwards, its median miss was 18%. We found none at In or H, or in a film.", "series": "Quadrupole couplings: pairs of H in oxygen vacancies in amorphous In–Ga–Zn oxide (In:Ga:Zn = 2:1:1)", "cell": {"name": "cell 2, site 107", "atoms_with_no_defect": "In36 Ga18 Zn18 O99", "side_Å": 13.01, "film's_density_g/cm³": 6.1}, "charge": "+2", "hydrogen_is": "one H on metal and a hydroxyl", "metals_about_the_vacant_site_in_the_perfect_film": "In3Zn", "atoms_within_4_Å_of_the_defect_or_described_below,_by_their_numbers_in_this_cell,_xyz_in_Å": "the vacant site: -0.01 -0.01 0.13; H 170: 0.00 0.00 0.00; H 171: -0.67 1.37 2.21; O 98: 0.05 2.01 2.24; Zn 57: 0.70 -0.57 -1.47; In 31: -0.25 -1.84 1.08; O 118: -1.88 -0.55 1.74; In 6: -2.24 0.75 -0.04; In 5: 1.76 0.84 1.47; Zn 64: -0.37 2.86 4.03; O 115: -2.10 1.90 4.14; O 92: 0.82 -0.73 2.57; O 100: 0.54 -2.44 -1.01; O 167: 1.65 2.28 0.02; O 148: -1.95 0.29 -2.11; In 17: -3.18 0.32 3.24; O 82: -1.76 2.80 -0.15; O 125: 2.66 0.11 -1.32; In 10: 0.20 3.72 0.58; O 153: -3.65 1.54 1.46; O 106: 0.67 0.16 -3.21; O 117: -1.19 4.61 2.04; In 4: 0.79 -0.14 4.75; In 30: -3.05 3.56 1.57; O 81: 0.72 1.87 5.40; Ga 53: -0.87 1.16 -3.34; O 90: 3.36 -0.80 1.32; O 155: 1.39 -3.09 1.52; O 91: -1.60 -3.30 0.59; O 85: -1.20 -0.76 5.19; O 136: -3.69 -0.77 -0.41; Ga 40: 2.95 2.06 -1.24; O 80: 3.09 1.77 2.73; O 134: -0.47 2.83 -2.62; Ga 44: 2.44 -1.90 2.59", "nuclei": [{"nucleus": "²H of atom 170", "is": "an H on metal", "neighbours_(and_how_many_O_each_metal_has)": "Zn at 1.72 Å (3 O), In at 2.14 Å (5 O), In at 2.36 Å (5 O), In at 2.44 Å (5 O); nearest O at 2.62 and 2.69 Å", "C_Q_MHz": {"r²SCAN": 0.027, "LAK": 0.027, "HSE06": 0.028}, "η": {"r²SCAN": 0.26, "LAK": 0.27, "HSE06": 0.25}}, {"nucleus": "²H of atom 171", "is": "a hydroxyl's H", "neighbours_(and_how_many_O_each_metal_has)": "nearest O at 0.969 and 2.32 Å; its O has Zn at 2.03 Å (4 O), In at 2.21 Å (5 O), In at 2.38 Å (7 O)", "C_Q_MHz": {"r²SCAN": 0.29, "LAK": 0.291, "HSE06": 0.292}, "η": {"r²SCAN": 0.03, "LAK": 0.03, "HSE06": 0.03}}, {"nucleus": "¹⁷O of atom 98", "is": "a hydroxyl's O", "neighbours_(and_how_many_O_each_metal_has)": "Zn at 2.03 Å (4 O), In at 2.21 Å (5 O), In at 2.38 Å (7 O); H at 0.969 Å", "from_the_defect_Å": 0.97, "in_the_perfect_film": "Zn at 1.90 Å (4 O), In at 2.09 Å (6 O), In at 2.15 Å (7 O)", "moved_from_there_Å": 0.25, "in_the_perfect_film_in_r²SCAN": {"C_Q_MHz": 2.53, "η": 0.76}, "C_Q_MHz": {"r²SCAN": -6.68, "LAK": -7.03, "HSE06": -6.65}, "η": {"r²SCAN": 0.42, "LAK": 0.36, "HSE06": 0.43}}, {"nucleus": "⁶⁷Zn of atom 57", "is": "the nearest metal to an H on metal", "neighbours": "O at 1.89, 1.93 and 2.08 Å; H at 1.72 Å; nearest metal In at 2.93 Å", "from_the_defect_Å": 1.72, "in_the_perfect_film": "O at 1.89, 1.92, 1.94 and 2.13 Å; nearest metal In at 2.90 Å", "moved_from_there_Å": 0.11, "in_the_perfect_film_in_r²SCAN": {"C_Q_MHz": 29.3, "η": 0.82}, "C_Q_MHz": {"r²SCAN": -27.6, "LAK": -27.7, "HSE06": -28.7}, "η": {"r²SCAN": 0.59, "LAK": 0.6, "HSE06": 0.57}}], "other_atoms_within_4_Å": {"columns": "the atom (and its neighbours), its distance from the defect in Å, C_Q in MHz in the perfect film in r²SCAN, the same here in r²SCAN, LAK and HSE06, and η here in r²SCAN", "rows": ["In 31 (5 O and 1 H, was 6 O) 2.07 274 333 328 346 0.46", "O 118 (In4) 2.32 -4.31 3.85 3.68 3.95 0.60", "In 6 (5 O and 1 H, was 6 O) 2.36 143 308 306 323 0.32", "In 5 (5 O and 1 H, was 6 O) 2.37 157 219 216 231 0.78", "Zn 64 (4 O) 2.37 18.2 -18.4 -18.8 -19.2 0.43", "O 115 (InGaZn) 2.46 4.64 5.18 4.83 5.39 0.19", "O 92 (In3Ga) 2.60 2.32 2.41 2.31 2.47 0.60", "O 100 (In3Zn) 2.69 3.77 2.76 2.54 2.81 0.35", "O 167 (In2Ga) 2.81 4.74 5.49 5.09 5.76 0.32", "O 148 (InGa2) 2.89 4.56 4.65 4.25 4.92 0.28", "In 17 (5 O, was 4 O) 2.91 308 299 295 320 0.63", "O 82 (In3Ga) 2.96 -2.33 -2.32 -2.16 -2.45 0.48", "O 125 (In2GaZn) 2.97 -2.44 -2.03 -1.98 -2.07 0.64", "In 10 (7 O) 2.99 -121 156 157 163 0.98", "O 153 (In4) 3.08 -2.46 -2.78 -2.63 -2.92 0.39", "O 106 (InGaZn) 3.28 4.63 4.66 4.31 4.89 0.55", "O 117 (In3Ga) 3.29 -3.68 -3.46 -3.30 -3.54 0.51", "In 4 (5 O) 3.29 -168 123 121 130 0.34", "In 30 (5 O) 3.30 231 194 191 202 0.33", "O 81 (InZn3) 3.52 3.62 3.77 3.52 3.94 0.55", "Ga 53 (4 O) 3.64 -11.7 -12.3 -12.2 -13.0 0.37", "O 90 (In3Ga) 3.65 -2.76 -1.62 -1.49 -1.75 0.88", "O 155 (In2GaZn) 3.66 -0.89 1.03 1.07 -1.02 0.89", "O 91 (In3) 3.68 3.45 3.35 3.02 3.60 0.63", "O 85 (In2Zn) 3.70 2.10 2.76 2.59 2.95 0.54", "O 136 (In3Ga) 3.79 -1.39 1.35 1.26 1.43 0.95", "Ga 40 (4 O) 3.80 21.2 25.4 25.7 26.4 0.37", "O 80 (In2Zn) 3.81 4.39 4.32 3.90 4.60 0.45", "O 134 (InGa2) 3.89 5.70 5.76 5.38 5.99 0.26", "Ga 44 (5 O) 3.95 12.8 18.8 18.8 19.3 0.34"]}, "run_times": ["r²SCAN ground state, with core levels and field gradients, in VASP, 2 runs (171 to 172 atoms): 487 to 604 s each on 16 vCPUs (AMD EPYC).", "LAK ground state, with core levels and field gradients, in VASP (172 atoms): 1,020 s on 16 vCPUs (AMD EPYC).", "HSE06 ground state, with core levels and field gradients, in VASP (172 atoms): 2,347 s on 16 vCPUs (Intel Xeon)."]}